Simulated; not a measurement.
{"formula": "WMo2S6", "space_group": "P-6m2", "property": "spin–orbit splittings at the band edges", "method": {"name": "r²SCAN with spin–orbit coupling", "program": "dft", "known_error": "In our tests on 11 semiconductors with no atom heavier than tellurium, r²SCAN's split-off energies were typically 5% under the measured ones (in Carrier and Wei, arXiv:cond-mat/0403409), while its gaps are usually too narrow, and its spin splittings have had only one test against measurement (Sakano et al., arXiv:1205.3005)."}, "notes": ["The bands, and so the gap, were made self-consistent with spin–orbit coupling, with no atom moved."], "caution": "The crystal's structure or ground state is in some doubt; see the notes after the results.", "structure": {"cell": {"a": 3.171, "c": 19.269}, "sites": [["W", "1a", 0, 0, 0], ["Mo", "2h", "1/3", "2/3", 0.3234], ["S", "2g", 0, 0, 0.2427], ["S", "2g", 0, 0, 0.4042], ["S", "2h", "1/3", "2/3", 0.0811]], "relaxed_in": "r²SCAN+rVV10", "starting_structure": "a calculated one from the Alexandria database"}, "values": {"r²SCAN_gap_without_the_coupling_eV": 1.06, "r²SCAN_gap_with_the_coupling_eV": 1.04, "valence_top_at": "A", "conduction_bottom_at": "K", "valence_spin_splitting_meV": 0, "valence_spin_splitting_coefficient_α_eV_Å": "under 0.05", "conduction_spin_splitting_meV": 3}, "ground_state": {"method": "r²SCAN+rVV10", "program": "dft", "energy_above_hull_meV_per_atom": 8, "magnetic_order": "none"}, "notes_on_the_results": {"notes": ["Without the coupling, neither edge is a threefold level that lies clear of the other bands, so no split-off energy is given.", "Spins at the valence edge: the band's two branches lie within 1 meV of each other. Near A they have no splitting that is linear in k, or one with a coefficient under 0.05 eV Å.", "Spins at the conduction edge: the band's two branches lie 2.7 meV apart. The edge is a valley away from the k-points at which time reversal makes them meet, so it has no linear coefficient.", "The remaining notes are on the crystal's structure and ground state.", "At its size, the gap in r²SCAN+rVV10 is typically 20 to 40% too narrow, by our tests, and can be under half the real one."]}, "run_times": {"this_property": ["r²SCAN single point, 2 runs (9 atoms): 6 s (98 k-points) and 13 s (288 k-points) on 4 vCPUs (AMD EPYC).", "r²SCAN single point with band energies, 3 runs (9 atoms, 98 k-points): from 8 s (bands at 12 k-points) to 16 s (bands at 27 k-points) on 4 vCPUs (AMD EPYC), summing to 35 s.", "r²SCAN+SOC single point with band energies (9 atoms, 98 k-points, with a search for the band edges over many further k-points): 34 s on 16 vCPUs (AMD EPYC).", "Together these used 13 vCPU-minutes."]}}